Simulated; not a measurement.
{"formula": "In2Pa2Se5", "space_group": "Cmce", "property": "electric field gradients and quadrupole couplings", "method": {"name": "r²SCAN+rVV10", "program": "dft", "known_error": "In our tests on 74 crystals, none a known magnet or with a U, 83 quadrupole couplings lay typically 10% from the measured ones, but small ones can be far off, and in four salts with nearly degenerate d orbitals Fe's Mössbauer splittings were mostly 1.6 to 3 times too large."}, "notes": ["The gradients are for atoms at rest. Vzz is the tensor's principal value of largest size. A coupling is the size of eQVzz/h, for the isotope's tabulated quadrupole moment Q (Stone, IAEA, INDC(NDS)-0833, 2021). A site's number counts its element's sites in the structure's order.", "Spin–orbit coupling is left out, which can move the gradients at and beside In and Pa. In our tests it moved some heavy elements' by next to nothing, and Bi's in Bi₂Se₃ by over half.", "The gradients are those of the magnetic state, whose order, uneven filling of the orbitals or slight distortion can give a site a gradient or an asymmetry that the structure's symmetry forbids. Where it makes a site's atoms differ, the largest is given. An NQR line leaves out the hyperfine field of that order, which would split it.", "The remaining notes are on the crystal's structure and ground state.", "Few compounds of Pa have been made, so a missing competing phase is likelier than usual.", "A partly filled 5f shell has several states in r²SCAN, and a calculation can end in one that is up to 0.1 eV per atom above the lowest, with another gap and another ranking of the magnetic orders.", "r²SCAN puts the filled 5f levels of protactinium too high and the empty ones too low, so the real gap may be much wider than r²SCAN's.", "The ground state's band edges weren't searched for again with spin–orbit coupling, so its gap with that may be too wide. The ground state's two gaps alone don't show whether spin–orbit coupling has inverted the bands.", "With spin–orbit coupling a gap in r²SCAN+rVV10 is usually too narrow, unless the bands are inverted, so it needn't be nearer the real one than the gap without.", "r²SCAN+rVV10 can choose the wrong magnetic order, or give one to a crystal that really has none."], "caution": "Some of these results are doubtful; see the notes after them.", "values": {"sites": {"In": {"Vzz_1e21_V_per_m2": -3.06, "asymmetry": 0.83, "Vzz_axis": "along a (towards a neighbouring Se)", "isotope": "115In", "quadrupole_coupling_size_MHz": 57.1, "highest_NQR_line_MHz": 8.97}, "Pa": {"Vzz_1e21_V_per_m2": null}, "Se1": {"Vzz_1e21_V_per_m2": -2.35, "asymmetry": 0.97}, "Se2": {"Vzz_1e21_V_per_m2": -6.43, "asymmetry": 0.86}}}, "structure": {"cell": {"a": 15.834, "b": 7.898, "c": 7.883}, "sites": [["In", "8d", 0.2006, 0, 0], ["Pa", "8f", 0, 0.1588, 0.3502], ["Se", "4a", 0, 0, 0], ["Se", "16g", 0.1171, 0.1496, 0.6498]], "relaxed_in": "r²SCAN+rVV10", "starting_structure": "a calculated one from the Alexandria database"}, "ground_state": {"method": "r²SCAN+rVV10", "program": "dft", "energy_above_hull_meV_per_atom": 69, "magnetic_order": "antiferromagnetic", "kind_of_order_is_decided_in_this_method": false}, "notes_on_the_results": {"notes": ["In 10²¹ V/m², Vzz comes out as −18.8 (asymmetry 0.21) at Pa. That isn't given as a value, since the f shell may be partly filled, and this calculation can't be relied on for which of its orbitals are filled.", "By Löwdin's projections, In's p orbital along the axis of Vzz holds 0.36 electrons, and the two across it 0.31 each on average. These counts move charge from anions to cations, so they compare only between sites with like neighbours, and to about 0.03 electron. In our tests an imbalance of under 0.2 electron followed the gradient poorly.", "Where the asymmetry is near 1, Vzz's sign and axis say little.", "The remaining notes are on the crystal's structure and ground state.", "The ground state's moments on protactinium are the spins alone, without the orbital moments that spin–orbit coupling brings. The real moments on protactinium, and their order, may be quite different, or they may vanish.", "The magnetic order is undecided, since the lowest states are too close to rank with confidence."]}, "run_times": {"this_property": ["r²SCAN+rVV10 single point with electric field gradients (36 atoms, 48 k-points, spin-polarised): 15 min on 32 vCPUs (Intel Xeon).", "r²SCAN+rVV10 single point (36 atoms, 48 k-points, spin-polarised): 14 min on 32 vCPUs (Intel Xeon).", "Together these used 16 vCPU-hours."]}}